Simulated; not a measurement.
{"formula": "Na3SnCl6", "space_group": "R3", "property": "relaxed structure and formation energy", "method": {"name": "r²SCAN+rVV10", "program": "dft"}, "notes": ["A learned potential took the relaxation's first steps, and DFT finished it. No distortion of lower symmetry was looked for, except any that an order of spins or orbitals brings, so the crystal may be unstable against one.", "The values with spin–orbit coupling rest on a further run, with no atom moved and the spins started along c. All the others leave it out.", "The hull is built from a list of measured and predicted phases of these elements, in the same method. Most of those were relaxed by a learned potential and then loosely by DFT, which in a few left the potential's cell as it was.", "A label such as Na1 counts that element's sites, in the structure's order.", "The formation energy is relative to bcc Na, grey Sn and Cl₂ molecules.", "Our list of phases has no other structure of this formula, so none was compared.", "Its gap is called direct or indirect in the zone of the magnetic cell, which is twice as large as the crystal's primitive cell and folds its bands.", "r²SCAN+rVV10 can choose the wrong magnetic order, or give one to a crystal that really has none."], "caution": "Some of these results are doubtful; see the notes after them.", "structure": {"cell": {"a": 6.886, "c": 18.411}, "sites": [["Na", "3a", 0, 0, 0], ["Na", "3a", 0, 0, 0.1988], ["Na", "3a", 0, 0, 0.4922], ["Sn", "3a", 0, 0, 0.6901], ["Cl", "9b", 0.0325, 0.34, 0.7648], ["Cl", "9b", 0.0373, 0.6695, 0.2676]], "relaxed_in": "r²SCAN+rVV10", "before_relaxation": {"source": "a calculated one from the Alexandria database", "space_group": "R3", "cell": {"a": 7.041, "c": 18.899}, "sites": [["Na", "3a", 0, 0, 0], ["Na", "3a", 0, 0, 0.2012], ["Na", "3a", 0, 0, 0.4922], ["Sn", "3a", 0, 0, 0.6909], ["Cl", "9b", 0.0349, 0.3372, 0.7649], ["Cl", "9b", 0.0414, 0.6707, 0.269]]}}, "values": {"formation_energy_eV_per_atom": -1.717, "energy_above_hull_meV_per_atom": 74, "cohesive_energy_eV_per_atom": 3.19, "band_gap_eV": 0.43, "gap_is_direct": false, "least_direct_gap_eV": 0.51, "density_g_per_cm3": 2.64, "volume_Å3_per_atom": 25.2, "magnetic_order": "antiferromagnetic", "kind_of_order_is_decided_in_this_method": true, "net_moment_μB_per_formula_unit": 0.0, "formation_energy_with_spin_orbit_eV_per_atom": -1.714, "band_gap_with_spin_orbit_eV": 0.43, "dimensions_of_bonding": 3, "is_polar": true, "nearest_neighbours_Å": {"Sn–Cl": 2.63, "Na–Cl": 2.73}, "neighbours": {"Na1": "6 Cl (3 at 2.73 and 3 at 2.82 Å) [NaCl₆ octahedron, angles 81 to 102°]", "Na2": "6 Cl (3 at 2.73 and 3 at 2.85 Å) [NaCl₆ octahedron, angles 82 to 100°]", "Na3": "6 Cl (3 at 2.74 and 3 at 2.86 Å) [NaCl₆ octahedron, angles 77 to 104°]", "Sn": "6 Cl at 2.63 Å [SnCl₆ octahedron, angles 85 to 95°]", "Cl1": "1 Sn at 2.63 Å and 3 Na (1 at 2.74, 1 at 2.82 and 1 at 2.85 Å)", "Cl2": "1 Sn at 2.63 Å and 3 Na (2 at 2.73 and 1 at 2.86 Å)"}, "shortest_distances_of_other_pairs_Å": {"Na–Sn": 3.64, "Na–Na": 3.66}, "lowest_mixture_of_other_formulas": [{"formula": "Na2SnCl6", "space_group": "P2_1/c", "share_of_atoms": 0.45, "formation_energy_eV_per_atom": -1.663, "structure_is_by_analogy": true}, {"formula": "NaCl", "space_group": "Fm-3m", "share_of_atoms": 0.35, "formation_energy_eV_per_atom": -2.147, "structure_is_from": "the Materials Project"}, {"formula": "NaSn2Cl5", "space_group": "Pnnm", "share_of_atoms": 0.2, "formation_energy_eV_per_atom": -1.456, "structure_is_from": "the Materials Project"}], "energy_above_that_mixture_meV_per_atom": 74}, "notes_on_the_results": {"notes": ["Through its 6 Cl, Na1 shares a face with 1 Na, edges with 3 Sn, and corners with 9 Na (Na–Cl–Na 118 to 132°). Through its 6 Cl, Na2 shares a face with 1 Na, edges with 3 Na, and corners with 3 Na (Na–Cl–Na 118°) and 6 Sn. Through its 6 Cl, Na3 shares a face with 1 Sn, edges with 3 Na, and corners with 6 Na (Na–Cl–Na 125 to 132°) and 3 Sn. Through its 6 Cl, Sn shares a face with 1 Na, edges with 3 Na, and corners with 9 Na.", "In r²SCAN+rVV10, a gap as narrow as this crystal's is often half the real one, or less.", "By the formula's charges, its Sn has a partly filled s shell, so in the real crystal those ions may split into two valences, and have no moments. In our tests the lowest forms of BaBiO₃, SrBiO₃ and BiO₂ had two Bi sites and no moments."], "on_the_method": {"known_error": "On compounds with a large volume per atom in our tests, it missed measured formation enthalpies by 0.06 eV per atom and volumes by 1.7% on average. Its competing phases and elements may have used any of our builds. Put on one zero, their energies agreed within 0.13 meV per atom in nine of ten, but about one magnetic run in fifty ended in another state."}}, "run_times": {"relaxation_and_ground_state": ["The learned potential PET-MAD, first guess at the structure, which DFT may not use (10 atoms): 16 s on 4 vCPUs (Intel Xeon).", "r²SCAN+rVV10 single point, 3 runs (10 atoms): from 13 s (98 k-points, light settings) to 22 s (98 k-points, spin-polarised, light settings) on 4 vCPUs (Intel Xeon), summing to 53 s.", "r²SCAN+rVV10 single point, 7 runs (spin-polarised): from 5 s (10 atoms, 128 k-points, light settings) to 29 s (20 atoms, 54 k-points, light settings) on 16 vCPUs, summing to 2.0 min.", "r²SCAN+rVV10 relaxation (10 atoms, 98 k-points, spin-polarised, 5 steps): 12 s on 16 vCPUs (Intel Xeon).", "r²SCAN+rVV10 single point with band energies, 3 runs (20 atoms, spin-polarised): from 19 s (32 k-points, bands at 8 k-points) to 53 s (98 k-points, bands at 47 k-points) on 16 vCPUs (Intel Xeon), summing to 2.0 min.", "r²SCAN+rVV10+SOC single point with band energies (20 atoms, 32 k-points, bands at 8 k-points): 54 s on 16 vCPUs (Intel Xeon).", "Together these used 86 vCPU-minutes."]}}